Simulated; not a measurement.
{"formula": "VAl3", "space_group": "I4/mmm", "property": "relaxed structure and ground state", "method": {"name": "optB88-vdW", "program": "VASP 6.6.1", "in_general": "The crystal is relaxed with density functional theory in VASP, a plane-wave PAW code, using optB88-vdW, a nonlocal van der Waals functional, with spin. DFT starts from a learned potential's guess (PET-MAD or PET-OMat) where that lies near the starting structure, and from the starting structure too where the guess goes far. A few collinear magnetic orders are tried wherever a moment survives, and the relaxation keeps the starting symmetry unless such an order lowers it. All this is at 0 K, for perfectly ordered crystals, without zero-point energy, spin–orbit coupling or a Hubbard U. VASP gives the energies, forces and stresses, and our own optimiser moves the atoms and the cell, with the stress corrected for the finite cutoff."}, "values": {"volume_Å3_per_atom": 14.71, "density_g_per_cm3": 3.72, "formation_energy_eV_per_atom": -0.287, "band_gap_eV": 0.0, "magnetic_order": "none"}, "structure": {"cell": {"a": 3.762, "c": 8.311}, "sites": [["V", "2a", 0, 0, 0], ["Al", "2b", 0, 0, 0.5], ["Al", "4d", 0, 0.5, 0.25]], "relaxed_in": "optB88-vdW", "starting_structure": "a calculated one from the Materials Project", "before_relaxation": {"space_group": "I4/mmm", "cell": {"a": 3.741, "c": 8.238}, "sites": [["V", "2a", 0, 0, 0], ["Al", "2b", 0, 0, 0.5], ["Al", "4d", 0, 0.5, 0.25]]}}, "notes_on_the_results": {"notes": ["Relaxed VAl₃: space group I4/mmm, 4 atoms in the primitive cell, 14.71 Å³ per atom, 3.72 g/cm³", "Neighbours: V has 12 Al (4 at 2.66 and 8 at 2.80 Å) [cuboctahedron]. Al1 has 4 V at 2.66 Å and 8 Al at 2.80 Å [cuboctahedron]. Al2 has 8 Al (4 at 2.66 and 4 at 2.80 Å) and 4 V at 2.80 Å [cuboctahedron]. The shortest V–V distance is 3.76 Å.", "Formation energy: −0.287 eV per atom, from bcc V (space group Im-3m) and fcc Al (space group Fm-3m).", "Magnetism: no moments. No lower state came from starting with parallel or opposed spins.", "Band gap (optB88-vdW): none, as the valence and conduction bands overlap, by at least 0.13 eV. The density of states at the Fermi level, averaged over about 0.1 eV, is 0.20 per eV per atom."]}, "run_times": {"this_calculation": ["VASP, optB88-vdW single point, 11 runs (light settings): from 9 s (4 atoms, 400 k-points) to 64 s (8 atoms, 256 k-points, spin-polarised) on 16 vCPUs, summing to 5.5 min.", "The learned potential PET-OMat, finite-difference Hessian to precondition DFT's relaxation, 3 runs (4 atoms): 12 to 13 s each on 4 vCPUs (AMD EPYC), summing to 37 s.", "VASP, optB88-vdW relaxation, 3 runs (4 atoms, 3 steps): from 28 s (147 k-points) to 93 s (2,025 k-points) on 16 vCPUs, summing to 2.9 min.", "VASP, optB88-vdW single point with band energies (4 atoms, 864 k-points, bands at 811 k-points): 45 s on 16 vCPUs (AMD EPYC).", "Together these used 2.5 vCPU-hours."]}}